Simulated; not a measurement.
{"formula": "Cd2TeSe", "space_group": "P-4m2", "property": "surface energy and band edges", "of": {"face": "(1 0 0)", "terminations": ["CdTe, with CdSe at 2.24 Å beneath it as cut", "CdSe, with CdTe at 2.23 Å beneath it as cut"]}, "method": {"name": "r²SCAN+rVV10 on a slab, with HSE06 for the band edges that are marked so", "program": "dft", "known_error": "In our tests on ten faces, ionisation energies were on average 0.4 eV off in HSE06 and 0.8 in r²SCAN, and up to 1.1 and 1.7 too low (MgO), and seven faces' affinities 0.3 and 0.4 eV off on average, and up to 0.9 and 1.2; the surface energy is untested."}, "notes": ["The cut breaks 3.6 Cd–Se (2.67 Å) and 3.6 Cd–Te (2.80 Å) bonds per nm², for the two new faces together.", "The slab's two sides differ, so its energy and stress are their means, and any pair of numbers is in the order of the terminations.", "The slab is bare and stoichiometric. A learned potential (PET-OMat) chose its cut and starting positions, from which r²SCAN+rVV10 relaxed it, with its middle held. A reconstruction may have been missed.", "The remaining notes are on the crystal's structure and ground state.", "Without spin–orbit coupling, a narrow gap in r²SCAN+rVV10 of a compound of Sb, Te, Hg or Tl can be too wide as well as too narrow.", "With spin–orbit coupling a gap in r²SCAN+rVV10 is usually too narrow, so it needn't be nearer the real one than the gap without."], "structure": {"cell": {"a": 4.47, "c": 6.284}, "sites": [["Cd", "2g", 0, 0.5, 0.2679], ["Te", "1a", 0, 0, 0], ["Se", "1c", 0.5, 0.5, 0.5]], "relaxed_in": "r²SCAN+rVV10", "starting_structure": "a calculated one from the Materials Project", "slab": {"atoms": 24, "thickness_A": 26.8, "surface_cell": {"a": 4.47, "b": 6.28, "gamma": 90.0}}}, "values": {"mean_surface_energy_J_per_m2": 0.4, "ionisation_energy_eV": [5.68, 5.62], "electron_affinity_eV": [4.77, 4.7], "ionisation_energy_hse06_eV": [5.93, 5.85], "electron_affinity_hse06_eV": [4.58, 4.5], "mean_tensile_surface_stress_averaged_over_directions_N_per_m": 0.3, "outer_atoms_move_out_from_slab_middle_A": [{"Cd": -0.69, "Te": 0.29}, {"Cd": -0.46, "Se": 0.12}]}, "ground_state": {"method": "r²SCAN+rVV10", "program": "dft", "energy_above_hull_meV_per_atom": 15, "magnetic_order": "none"}, "notes_on_the_results": {"notes": ["The values leave out spin–orbit coupling, which takes the crystal's gap from 0.92 to 0.70 eV, and can move both band edges.", "Another cut of this face gives 0.5 J/m²."]}, "run_times": {"this_property": ["The learned potential PET-OMat, first guess at the structure, which DFT may not use (4 atoms): 7 s on 4 vCPUs (Intel Xeon).", "The learned potential PET-OMat, screening and relaxations of candidate slabs, 3 runs (at most 128 atoms): from 28 s (1 face) to 2.1 min (12 faces) on 16 vCPUs (Intel Xeon), summing to 3.1 min.", "r²SCAN+rVV10 relaxation in a fixed cell (28 atoms, 12 k-points, cell with vacuum, 4 steps): 5 s on one H100 GPU.", "r²SCAN+rVV10 relaxation in a fixed cell, 5 runs (cell with vacuum, 5 steps): from 29 s (24 atoms, 16 k-points) to 1.8 min (48 atoms, 10 k-points) on 16 vCPUs, summing to 5.5 min.", "r²SCAN+rVV10 relaxation in a fixed cell, 2 runs (16 atoms, cell with vacuum): 28 s (16 k-points, 6 steps) and 88 s (20 k-points, 5 steps) on 4 vCPUs.", "r²SCAN+rVV10 single point, 10 runs: from 11 s (4 atoms, 320 k-points) to 1.8 min (28 atoms, 20 k-points, cell with vacuum) on 4 vCPUs, summing to 6.3 min.", "r²SCAN+rVV10 single point, 7 runs (cell with vacuum): from 20 s (24 atoms, 25 k-points) to 72 s (48 atoms, 21 k-points) on 16 vCPUs (AMD EPYC), summing to 4.4 min.", "r²SCAN+rVV10 single point (32 atoms, 21 k-points, cell with vacuum): 4 s on one H100 GPU.", "r²SCAN+rVV10 single point with band energies, 4 runs (cell with vacuum): from 26 s (24 atoms, 25 k-points, bands at 13 k-points) to 2.4 min (48 atoms, 21 k-points, bands at 21 k-points) on 16 vCPUs (AMD EPYC), summing to 5.4 min.", "r²SCAN+rVV10 single point with band energies, 2 runs (4 atoms, bands at 1 k-point): 6 s (108 k-points) and 7 s (245 k-points) on 4 vCPUs (AMD EPYC).", "HSE06 single point (4 atoms, 108 k-points): 15 s on 16 vCPUs (Intel Xeon).", "HSE06 single point, 3 runs (cell with vacuum): from 3.7 min (16 atoms, 12 k-points) to 21 min (28 atoms, 6 k-points) on 16 vCPUs (AMD EPYC), summing to 29 min.", "HSE06 single point, unfinished (32 atoms, 8 k-points, cell with vacuum): 5.0 h on 16 vCPUs (AMD EPYC).", "Together these used 93 vCPU-hours and 9 s of an H100.", "These runs were for 4 cuts of its faces together."]}}